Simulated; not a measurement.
{"formula": "Cs3La3PuO8", "space_group": "R-3m", "property": "Bader charges", "method": {"name": "r²SCAN+U (U = 1 eV on Pu), with Bader's analysis of the density", "program": "our DFT code", "known_error": "In our tests on over 100 crystals, our DFT code's and VASP's mean charges of an element differed by 0.01 e in the median, and by about 0.3 e at most, in perchlorates, where our DFT code's match a calculation with all the electrons."}, "notes": ["A Bader charge is not an oxidation state: in a salt it's usually smaller, and in an alloy it also counts how the atoms share the space.", "Our own script averages the atoms' charges, and gives any maximum of the density on a bond between two like atoms of a non-metal or metalloid to those atoms.", "The values leave out spin–orbit coupling.", "The remaining notes are on the crystal's structure and ground state.", "r²SCAN+U can choose the wrong magnetic order, or give one to a crystal that really has none."], "caution": "The crystal's structure or ground state is in some doubt; see the notes after the results.", "structure": {"cell": {"a": 7.415, "c": 20.843}, "sites": [["Cs", "9d", 0.5, 0, 0.5], ["La", "9e", 0.5, 0, 0], ["Pu", "3a", 0, 0, 0], ["O", "6c", 0, 0, 0.2779], ["O", "18h", 0.1551, 0.8449, 0.0524]], "relaxed_in": "r²SCAN+U (U = 1 eV on Pu)", "starting_structure": "a calculated one from the Alexandria database"}, "values": {"mean_charges_e": {"Cs": 0.81, "La": 2.08, "Pu": 2.36, "O": -1.38}, "mean_basin_volumes_Å3": {"Cs": 33.6, "La": 20.0, "Pu": 16.9, "O": 17.4}}, "ground_state": {"method": "r²SCAN+U", "program": "our DFT code", "energy_above_hull_meV_per_atom": 22, "magnetic_order": "ferromagnetic", "kind_of_order_is_decided_in_this_method": false}, "notes_on_the_results": {"notes": ["The basins leave out 4% of the cell, where the density is under 0.001 electrons per bohr³.", "The remaining notes are on the crystal's structure and ground state.", "The ground state's moments on plutonium are the spins alone, without the orbital moments that spin–orbit coupling brings. The real moments on plutonium, and their order, may be quite different, or they may vanish.", "The magnetic order is undecided, since the lowest states are too close to rank with confidence. The spins lie 7.4 Å or more apart and hardly couple, so they would be paramagnetic at all but the lowest temperatures."]}, "run_times": {"this_property": ["Our DFT code, r²SCAN+U single point with Bader charges (15 atoms, 128 k-points, spin-polarised): 33 s on 16 vCPUs (Intel Xeon)."]}}